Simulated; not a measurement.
{"formula": "La2Rh2Al", "space_group": "C2/c", "property": "Bader charges", "method": {"name": "r²SCAN, with Bader's analysis of the density", "program": "our DFT code", "known_error": "In our tests on over 100 crystals, our DFT code's and VASP's mean charges of an element differed by 0.01 e in the median, and by about 0.3 e at most, in perchlorates, where our DFT code's match a calculation with all the electrons."}, "notes": ["A Bader charge is not an oxidation state: in a salt it's usually smaller, and in an alloy it also counts how the atoms share the space.", "Our own script averages the atoms' charges, and gives any maximum of the density on a bond between two like atoms of a non-metal or metalloid to those atoms.", "Electrons between the atoms, as in an electride, count as an atom's unless the density has a maximum there."], "values": {"mean_charges_e": {"La": 1.31, "Rh": -1.78, "Al": 0.94}, "mean_basin_volumes_Å3": {"La": 22.6, "Rh": 25.9, "Al": 14.2}}, "structure": {"cell": {"a": 10.253, "b": 5.79, "c": 7.784, "beta": 105.48}, "sites": [["La", "8f", 0.1476, 0.1472, 0.1509], ["Rh", "8f", 0.1293, 0.3657, 0.5097], ["Al", "4e", 0, 0.622, 0.25]], "relaxed_in": "r²SCAN", "starting_structure": "a calculated one from the Alexandria database"}, "ground_state": {"method": "r²SCAN", "program": "our DFT code", "energy_above_hull_meV_per_atom": 2, "magnetic_order": "none"}, "run_times": {"this_property": ["Our DFT code, r²SCAN single point with Bader charges (10 atoms, 400 k-points): 19 s on 16 vCPUs (AMD EPYC)."]}}